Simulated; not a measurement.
{"formula": "AuIn2PuO8", "space_group": "C2/m", "property": "altermagnetism and spin splitting", "method": {"name": "r²SCAN+U (U = 1 eV on Pu)", "program": "dft", "known_error": "Its classing of a given order agreed with a second analysis for all 137 antiferromagnets in our tests, so it is as sure as the calculated order and structure."}, "notes": ["In the calculated order, spins are opposed in half of the Pu–Pu pairs at 4.91 Å and in all at 6.67 Å. The real crystal's pattern can be another.", "The values leave out spin–orbit coupling.", "The remaining notes are on the crystal's structure and ground state.", "The moments on plutonium are the spins alone, without the orbital moment, which opposes the spin and is usually as large or larger. The real moments on plutonium, and their order, may be quite different, or they may vanish.", "r²SCAN+U can choose the wrong magnetic order, or give one to a crystal that really has none."], "structure": {"cell": {"a": 7.211, "b": 6.665, "c": 6.757, "beta": 97.12}, "sites": [["Au", "2a", 0, 0, 0], ["In", "4i", 0.4677, 0, 0.2383], ["Pu", "2c", 0, 0, 0.5], ["O", "4g", 0, 0.3009, 0], ["O", "4h", 0, 0.3034, 0.5], ["O", "4i", 0.1721, 0, 0.2525], ["O", "4i", 0.2121, 0, 0.6762]], "relaxed_in": "r²SCAN+U (U = 1 eV on Pu)", "starting_structure": "a calculated one from the Alexandria database"}, "values": {"is_altermagnet": false, "largest_spin_moment_within_a_sphere_μB": 1.09}, "ground_state": {"method": "r²SCAN+U", "program": "dft", "energy_above_hull_meV_per_atom": 125, "magnetic_order": "antiferromagnetic"}, "notes_on_the_results": {"notes": ["It isn't an altermagnet, since a translation takes one spin's atoms to the other's, which makes the two spins' bands the same at every k-point. None of the orders that were searched is one."]}}